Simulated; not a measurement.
{"material": "amorphous SiO₂/largely crystalline HfO₂ with an oxide layer of 75% P and 25% Po", "family": "dipole layers between amorphous silica and largely crystalline hafnia", "design": {"dopant": "P", "codopant": "Po", "share": 25}, "added_cations_1e14_per_cm2": {"P": 5.44, "Po": 1.81}, "method": "Learned potentials made this structure. NEP89 quenched the two films, and PET-MAD relaxed them, and then, with every mass set to 25 u, melted the middle of the stack at 5000 K, held it at 3200 K for 4.5 ps, cooled it to 1400 K in 9 ps and then to 100 K, and relaxed it. r²SCAN at 500 eV (PAW, Γ point, dipole correction) then relaxed it for up to 12 steps, towards 0.12 eV/Å. Atoms tagged 0 stayed where the potentials put them, and those tagged 2 moved as one body. The undoped stacks' and crystalline oxides' values were calculated beforehand in the DFT code, with the same PAW files. A threshold shift is the vacuum step of a blank, which is the same stack with a layer of HfO₂, less this stack's. In trials with P alone, no chain of bonds joined the silica to the hafnia in 3 of 16 cells. The shift of such a cell is that of two separate faces with the oxide between them, and not of a bonded gate stack.", "check_against_measurements": "This method missed its check: for six elements, differences between mean shifts were 0.32 V off, where 0.25 was allowed and predicting no change gives 0.44. That supports a large change's direction, and not its size. The other quantities are unchecked. No measured shift was compared for P. No measured shift was compared for Po.", "limits": "There is no silicon channel, gate metal or fixed charge, and the layer was put at the interface by hand. The potentials have no explicit long-range electrostatics. PET-MAD's energies favour large dipoles more than r²SCAN's do, so it probably exaggerates differences between layers. The slab's free faces can set its gap. The melt's height is fixed by an assumed volume for each oxide, which the added thickness mostly repeats.", "note": "This is one small glass. Its step scatters from glass to glass by 0.6 to 1.2 V, depending on the layer, so only the mean of many is a prediction. A state's shares are as the DFT code divides it among the atoms, and another division would give other shares.", "zero_of_the_shifts": "The blank only adds HfO₂ to HfO₂, which should shift nothing, yet its vacuum step lies 0.26 ± 0.05 V from that of the stack with no layer, for an unknown cause. So the zero of these shifts is unsure by about that much, and those from the blank were mostly more negative than the measured ones.", "threshold_shift_of_all_cells_V": {"mean": -1.216, "standard_error": 0.086, "cells": 121, "mean_from_the_stack_with_no_layer": -0.967}, "r2SCAN": {"vacuum_step_hafnia_less_silica_eV": 0.505, "slab_gap_eV": 2.415, "highest_filled_state_shares": {"O": 0.96, "Si": 0.0, "Hf": 0.04, "P": 0.0, "Po": 0.0}, "lowest_empty_state_shares": {"O": 0.46, "Si": 0.0, "Hf": 0.03, "P": 0.03, "Po": 0.48}, "threshold_shift_V": -2.145, "largest_force_left_eV_per_angstrom": 0.084, "dopants": {"P": {"effective_coordination_number": 3.91, "oxygen_bond_angstrom": 1.537, "share_of_its_oxygens_on_Si": 0.13, "share_of_its_oxygens_on_Hf": 0.74}, "Po": {"effective_coordination_number": 3.16, "oxygen_bond_angstrom": 2.04, "share_of_its_oxygens_on_Si": 0.0, "share_of_its_oxygens_on_Hf": 0.67}}, "Si_O_Si_bridges": 45, "oxygens_on_one_Si": 6, "O_O_bonds": 0}, "HSE06_on_that_structure": {"vacuum_step_hafnia_less_silica_eV": 0.484, "slab_gap_eV": 3.366}, "structure_from_the_learned_potentials": {"cell_angstrom": [10.5, 10.5, 30.0], "elements": "O O Si O Si O Si O O O O Si O Si O O Si O O O O O O Si O O O O Si O O O Si Si Si O O Si O O Si O Si O O Si Si O O Si O Si Si O Si Si O O O O O O O O O O O Si O O Si Si O O Hf Hf O O O Hf Hf O O O O Hf Hf O Hf O Hf Hf O O O O O O O Hf Hf O O O O O O O O O Hf Hf O O O Hf Hf O O Hf O Hf O O O O Hf O Hf Hf O Hf Hf O O O O O Hf O Hf O O O O O P O O P O P O O O P Po O O Po O O O O P O O P O O O", "tags": "000011001110110101010000001100001000010110110011101011110100011001001010111221221112122122212111212211112111122112121222212221112221122212121221111111111111111111111111111", "positions_angstrom": [[2.664, 7.051, 7.425], [5.564, 3.476, 7.896], [6.219, 0.589, 6.926], [2.446, 10.055, 8.836], [4.081, 4.241, 11.74], [6.01, 0.745, 10.594], [6.163, 3.412, 6.396], [1.375, 8.033, 5.392], [8.5, 0.19, 10.324], [6.637, 6.692, 10.045], [0.28, 7.597, 11.878], [8.824, 4.387, 7.214], [4.632, 5.774, 11.674], [6.377, 3.615, 13.657], [7.292, 1.156, 8.038], [0.862, 5.395, 10.495], [5.41, 6.345, 5.902], [4.061, 7.242, 9.68], [6.736, 7.254, 5.593], [0.515, 9.799, 10.386], [0.376, 8.959, 7.643], [8.032, 5.595, 7.894], [9.531, 3.603, 8.454], [0.558, 3.048, 8.476], [3.46, 4.846, 8.474], [6.916, 9.828, 6.192], [4.892, 3.659, 13.026], [9.892, 9.926, 12.681], [0.179, 8.973, 6.045], [4.008, 6.889, 5.208], [3.392, 2.081, 8.496], [5.607, 4.732, 5.578], [1.029, 3.961, 11.171], [7.649, 8.38, 6.384], [3.836, 6.4, 8.352], [9.908, 4.815, 6.073], [5.872, 1.86, 5.929], [0.555, 9.19, 11.884], [5.21, 6.528, 7.501], [1.326, 7.618, 9.529], [8.568, 3.044, 11.742], [7.77, 8.082, 7.994], [5.211, 7.014, 10.796], [9.231, 6.878, 9.862], [9.162, 8.438, 5.746], [3.307, 0.58, 7.874], [7.872, 6.8, 8.972], [8.712, 1.64, 12.519], [10.069, 3.684, 11.843], [0.934, 4.253, 5.968], [2.455, 4.013, 11.979], [4.21, 3.451, 8.76], [7.347, 1.212, 9.721], [3.879, 0.2, 13.282], [1.158, 9.14, 9.029], [8.642, 0.14, 11.954], [0.987, 2.714, 5.346], [4.515, 3.48, 10.372], [1.383, 4.032, 7.497], [1.86, 5.415, 5.334], [4.829, 0.07, 7.622], [1.157, 2.89, 9.957], [7.853, 2.687, 10.303], [2.594, 0.757, 6.419], [7.766, 3.491, 6.414], [7.541, 3.985, 12.594], [0.278, 0.039, 5.539], [2.464, 6.873, 5.805], [5.236, 8.361, 11.682], [0.528, 1.597, 7.728], [0.239, 6.845, 10.426], [1.073, 1.298, 6.198], [5.894, 2.785, 18.538], [4.446, 5.077, 18.967], [5.992, 6.495, 19.117], [2.44, 8.732, 24.371], [0.97, 8.735, 22.978], [2.174, 3.818, 20.815], [8.94, 8.743, 22.77], [2.442, 1.73, 24.371], [9.398, 1.632, 20.295], [8.948, 2.558, 18.321], [5.008, 6.82, 21.079], [1.294, 10.483, 24.792], [6.335, 10.253, 18.232], [2.441, 5.228, 24.369], [10.358, 3.481, 23.255], [10.394, 10.488, 21.041], [7.695, 5.234, 24.355], [3.739, 6.981, 24.741], [5.104, 6.982, 23.265], [5.491, 1.876, 20.435], [3.738, 10.481, 24.746], [9.831, 3.415, 21.12], [8.707, 10.33, 18.587], [1.68, 10.494, 16.941], [8.941, 1.732, 22.773], [3.701, 1.987, 19.242], [0.973, 5.231, 22.972], [5.102, 10.482, 23.268], [3.398, 5.355, 20.72], [7.382, 8.223, 19.47], [1.868, 0.849, 14.574], [7.413, 5.519, 20.081], [3.686, 8.736, 22.785], [10.25, 8.472, 15.569], [7.748, 8.46, 17.123], [0.656, 2.061, 19.148], [5.967, 10.196, 14.614], [6.216, 8.734, 22.972], [5.105, 3.481, 23.265], [4.111, 3.378, 17.715], [4.995, 3.58, 21.212], [6.218, 1.73, 22.979], [10.221, 7.01, 21.128], [10.36, 6.983, 23.254], [4.05, 8.691, 20.516], [8.991, 6.986, 24.723], [6.548, 10.48, 24.79], [7.693, 8.734, 24.357], [8.944, 5.234, 22.77], [10.407, 3.77, 17.517], [1.294, 3.482, 24.792], [8.99, 10.485, 24.734], [3.69, 1.729, 22.785], [2.422, 9.783, 20.152], [1.348, 8.508, 16.74], [4.994, 10.497, 21.091], [7.696, 1.731, 24.361], [10.356, 10.485, 23.258], [3.738, 3.478, 24.741], [5.565, 10.176, 12.25], [9.251, 5.322, 20.567], [6.218, 5.234, 22.971], [6.549, 3.486, 24.786], [1.297, 6.98, 24.786], [2.433, 7.18, 20.584], [8.989, 3.484, 24.726], [0.815, 8.594, 20.382], [3.69, 5.228, 22.785], [7.328, 1.548, 17.879], [0.972, 1.734, 22.976], [6.55, 6.984, 24.785], [3.62, 4.726, 16.156], [7.447, 9.78, 12.584], [2.35, 6.751, 16.923], [2.258, 5.236, 16.671], [5.808, 1.767, 16.297], [7.913, 6.578, 15.116], [7.502, 5.342, 16.0], [0.566, 2.148, 16.25], [2.645, 10.114, 13.948], [8.685, 4.462, 16.336], [4.741, 8.048, 18.824], [10.102, 5.162, 18.807], [6.502, 0.994, 15.179], [2.114, 1.782, 20.545], [7.896, 0.69, 15.827], [6.55, 4.506, 15.012], [8.304, 8.69, 15.197], [2.729, 9.029, 14.977], [0.526, 8.4, 18.477], [6.647, 5.763, 17.179], [7.416, 1.525, 20.114], [1.793, 1.296, 16.159], [6.552, 1.991, 13.963], [1.89, 9.577, 12.692], [7.546, 9.323, 18.462], [2.1, 4.307, 17.962], [0.948, 4.927, 15.954], [3.081, 2.013, 16.497]]}, "structure_after_r2SCAN": {"cell_angstrom": [10.5, 10.5, 30.0], "elements": "O O Si O Si O Si O O O O Si O Si O O Si O O O O O O Si O O O O Si O O O Si Si Si O O Si O O Si O Si O O Si Si O O Si O Si Si O Si Si O O O O O O O O O O O Si O O Si Si O O Hf Hf O O O Hf Hf O O O O Hf Hf O Hf O Hf Hf O O O O O O O Hf Hf O O O O O O O O O Hf Hf O O O Hf Hf O O Hf O Hf O O O O Hf O Hf Hf O Hf Hf O O O O O Hf O Hf O O O O O P O O P O P O O O P Po O O Po O O O O P O O P O O O", "tags": "000011001110110101010000001100001000010110110011101011110100011001001010111221221112122122212111212211112111122112121222212221112221122212121221111111111111111111111111111", "positions_angstrom": [[2.664, 7.051, 7.425], [5.564, 3.476, 7.896], [6.219, 0.589, 6.926], [2.446, 10.055, 8.836], [4.055, 4.231, 11.707], [6.036, 0.721, 10.547], [6.163, 3.412, 6.396], [1.375, 8.033, 5.392], [8.534, 0.126, 10.281], [6.634, 6.678, 10.035], [0.272, 7.443, 11.824], [8.824, 4.387, 7.214], [4.646, 5.747, 11.66], [6.318, 3.441, 13.527], [7.292, 1.156, 8.038], [0.83, 5.304, 10.314], [5.41, 6.345, 5.902], [4.061, 7.238, 9.68], [6.736, 7.254, 5.593], [0.52, 9.711, 10.39], [0.376, 8.959, 7.643], [8.032, 5.595, 7.894], [9.531, 3.603, 8.454], [0.558, 3.048, 8.476], [3.46, 4.846, 8.474], [6.916, 9.828, 6.192], [4.829, 3.551, 12.944], [9.896, 9.777, 12.65], [0.179, 8.973, 6.045], [4.008, 6.889, 5.208], [3.392, 2.081, 8.496], [5.607, 4.732, 5.578], [1.014, 3.941, 11.129], [7.649, 8.38, 6.384], [3.836, 6.4, 8.352], [9.908, 4.815, 6.073], [5.872, 1.86, 5.929], [0.558, 9.032, 11.865], [5.21, 6.528, 7.501], [1.339, 7.57, 9.48], [8.615, 2.976, 11.72], [7.77, 8.082, 7.994], [5.212, 6.999, 10.797], [9.23, 6.868, 9.819], [9.162, 8.438, 5.746], [3.307, 0.58, 7.874], [7.862, 6.796, 8.966], [8.851, 1.568, 12.466], [10.069, 3.707, 11.829], [0.934, 4.253, 5.968], [2.431, 4.056, 11.925], [4.21, 3.451, 8.76], [7.383, 1.164, 9.709], [3.786, 0.183, 13.11], [1.174, 9.108, 9.025], [8.692, 0.067, 11.913], [0.987, 2.714, 5.346], [4.512, 3.468, 10.353], [1.383, 4.032, 7.497], [1.86, 5.415, 5.334], [4.829, 0.07, 7.622], [1.139, 2.824, 9.956], [7.919, 2.622, 10.277], [2.594, 0.757, 6.419], [7.766, 3.491, 6.414], [7.519, 3.86, 12.534], [0.278, 0.039, 5.539], [2.464, 6.873, 5.805], [5.25, 8.338, 11.675], [0.528, 1.597, 7.728], [0.243, 6.77, 10.346], [1.073, 1.298, 6.198], [5.701, 2.619, 18.271], [4.247, 4.939, 18.657], [5.771, 6.369, 18.854], [2.184, 8.62, 24.054], [0.714, 8.624, 22.66], [1.952, 3.677, 20.511], [8.684, 8.632, 22.453], [2.186, 1.619, 24.053], [9.169, 1.492, 20.036], [8.743, 2.4, 18.076], [4.782, 6.693, 20.756], [1.038, 10.372, 24.474], [6.244, 10.011, 17.823], [2.185, 5.117, 24.051], [10.102, 3.37, 22.938], [10.2, 10.374, 20.753], [7.439, 5.122, 24.038], [3.483, 6.869, 24.423], [4.848, 6.871, 22.948], [5.27, 1.757, 20.178], [3.482, 10.37, 24.429], [9.607, 3.294, 20.812], [8.574, 10.172, 18.405], [1.44, 10.346, 16.746], [8.685, 1.621, 22.456], [3.486, 1.866, 18.991], [0.717, 5.119, 22.655], [4.846, 10.371, 22.95], [3.17, 5.207, 20.419], [7.21, 8.052, 19.192], [1.704, 0.646, 14.37], [7.191, 5.343, 19.763], [3.43, 8.625, 22.468], [10.269, 8.227, 15.265], [7.846, 8.271, 16.891], [0.452, 1.926, 18.884], [5.841, 10.03, 14.418], [5.96, 8.622, 22.654], [4.849, 3.37, 22.947], [3.937, 3.213, 17.456], [4.742, 3.48, 20.896], [5.962, 1.619, 22.661], [9.977, 6.9, 20.809], [10.104, 6.871, 22.936], [3.816, 8.572, 20.21], [8.735, 6.874, 24.406], [6.292, 10.369, 24.472], [7.437, 8.622, 24.039], [8.688, 5.123, 22.453], [10.262, 3.58, 17.335], [1.038, 3.371, 24.474], [8.734, 10.374, 24.416], [3.434, 1.618, 22.467], [2.197, 9.681, 19.846], [1.292, 8.335, 16.538], [4.749, 10.377, 20.774], [7.44, 1.62, 24.044], [10.1, 10.374, 22.941], [3.482, 3.366, 24.423], [5.564, 10.169, 12.217], [9.024, 5.197, 20.276], [5.962, 5.122, 22.653], [6.293, 3.374, 24.469], [1.041, 6.868, 24.469], [2.208, 7.061, 20.292], [8.733, 3.372, 24.409], [0.604, 8.464, 20.113], [3.434, 5.117, 22.467], [7.144, 1.375, 17.647], [0.716, 1.622, 22.658], [6.294, 6.873, 24.467], [3.426, 4.513, 15.853], [7.462, 9.76, 12.527], [2.205, 6.541, 16.646], [2.078, 5.032, 16.386], [5.681, 1.629, 16.016], [7.86, 6.375, 14.873], [7.403, 5.187, 15.811], [0.388, 1.997, 15.98], [2.642, 9.992, 13.838], [8.555, 4.288, 16.149], [4.534, 7.949, 18.517], [9.947, 5.019, 18.551], [6.415, 0.817, 14.966], [1.897, 1.648, 20.28], [7.801, 0.54, 15.587], [6.434, 4.314, 14.881], [8.32, 8.424, 14.976], [2.852, 8.975, 14.912], [0.36, 8.218, 18.192], [6.536, 5.694, 16.934], [7.183, 1.33, 19.828], [1.6, 1.128, 15.944], [6.468, 1.785, 13.699], [1.932, 9.29, 12.636], [7.46, 9.137, 18.187], [1.931, 4.126, 17.693], [0.767, 4.736, 15.686], [2.908, 1.811, 16.267]]}, "run_times": ["melt and quench of 2 cells with the learned potential PET-MAD, 64 runs (171 atoms): 2,550 to 6,141 s each on 4 vCPUs (AMD EPYC, Intel Xeon).", "r²SCAN relaxation, 126 runs (171 atoms): 370 to 3,231 s each on 16 vCPUs (AMD EPYC, Intel Xeon).", "HSE06 single point, 4 runs (171 atoms): 713 to 1,000 s each on 16 vCPUs (AMD EPYC)."]}